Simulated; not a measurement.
{"formula": "Ca2Al2Hf2O9", "space_group": "Pbcn", "property": "point defect", "of": {"defect": "Ca vacancy"}, "method": {"name": "DD-RSH-CAM supercell at one k-point, with the atoms held where r²SCAN left them after a search in PBEsol, and corrected for its size", "program": "VASP 6.6.1, with our DFT code for the band gap and the permittivities, and pydefect 0.10.1 for the correction"}, "notes": ["Charges from +4 to −2 were calculated, in a supercell of 120 atoms whose images lie 10.6 Å apart. There, at one mean-value k-point, away from Γ, VASP relaxed 62 defect structures with PBEsol, and then, with r²SCAN, the best at each charge that the defect held. A relaxation stops, often at its first step in the second functional, once it is predicted to gain under 4 meV more in the first or 8 meV in the second, and that gain is counted. One that runs out of steps may have up to 50 meV left. The size correction (after Kumagai and Oba) uses a static permittivity of 10.1 to 13.8 by axis.", "At a charge of 0 or above, the vacancy's holes can bond the anions around it in many ways. So further starting structures brought those anions together, or moved one towards the empty site. The most promising new structures, if any, were also relaxed in r²SCAN, and count where it finds them clearly lower. A still lower one isn't ruled out.", "Only the nearest neighbours are listed, so longer bonds may be left out.", "The remaining notes are on the crystal's structure and ground state.", "The gap in r²SCAN is typically 20 to 30% too narrow, by our tests."], "caution": "Some of these results are doubtful; see the notes after them.", "structure": {"cell": {"a": 9.074, "b": 5.53, "c": 14.904}, "sites": [["Ca", "8d", 0.0643, 0.1392, 0.1442], ["Al", "8d", 0.1586, 0.3073, 0.528], ["Hf", "8d", 0.1537, 0.3587, 0.8326], ["O", "4c", 0, 0.4816, 0.25], ["O", "8d", 0.0125, 0.2318, 0.9266], ["O", "8d", 0.1636, 0.3108, 0.4095], ["O", "8d", 0.1645, 0.0309, 0.7724], ["O", "8d", 0.2279, 0.4227, 0.0723]], "relaxed_in": "r²SCAN", "starting_structure": "a guess, made by putting other elements into another crystal's structure, and relaxing or resizing it with learned potentials"}, "values": {"host_band_gap_eV": 8.49, "stable_charges": null, "transition_levels": [{"charges": "+4/+2", "above_valence_band_eV": null, "below_conduction_band_eV": null}, {"charges": "+2/-1", "above_valence_band_eV": null, "below_conduction_band_eV": null}, {"charges": "-1/-2", "above_valence_band_eV": 2.8, "below_conduction_band_eV": 5.7}]}, "ground_state": {"method": "r²SCAN", "program": "our DFT code", "energy_above_hull_meV_per_atom": 0, "magnetic_order": "none"}, "notes_on_the_results": {"notes": ["VASP then ran DD-RSH-CAM on five of the defect's structures and on the perfect cell, with the atoms held. Those are the states that were stable in r²SCAN or might become so, and the hybrid hasn't tested any other charge. The valence-band top is the perfect cell's highest level, moved by r²SCAN's step from its k-point to the true top, and the gap of 8.5 eV is DD-RSH-CAM's by our DFT code. These values leave out spin–orbit coupling, which hardly changes the ground state's gap. DD-RSH-CAM's share of exact exchange falls from 100% at short range to 29% at long range, which is the inverse of the crystal's electronic permittivity, and is half way between at 0.3 Å. Where a band edge is made of d levels whose shell isn't full, DD-RSH-CAM's gap can be far too wide: by 1 to 3 eV in the monoxides from MnO to NiO (Liu et al., 2020, J. Phys.: Condens. Matter 32, 015502). In our tests it is 0.7 eV too wide in TiO₂, whose shell is empty, and in LiCoO₂, whose cobalt has no moment, it is 6.5 eV where HSE06 gives 4.2.", "As the Fermi level rises through the gap, the defect's charge seems to go from +4 to +2, then −1, then −2. (+4/+2) isn't settled: at a charge of +3, its electron might trap itself in so polar a crystal, and no distortion that would trap it was calculated. Whatever that state's energy, the charges +4 and +2 cross 0.84 eV above the valence-band top and 7.65 eV below the conduction-band bottom. The charge of +2 may not be stable at all, since the state at a charge of +3 may lie lower. (+2/−1) isn't settled: at a charge of +1, its electron might trap itself in so polar a crystal, and no distortion that would trap it was calculated. The charge of +2 may not be stable at all, since the state at a charge of 0 may lie lower. The charge of −1 may not be stable at all, since the state at a charge of +1 may lie lower. (−1/−2) lies 2.80 eV above the valence-band top and 5.70 eV below the conduction-band bottom.", "Counting from the valence-band top, the study from r²SCAN's energies, in HSE06's gap of 6.8 eV, has (+2/−1) unsettled at 0.69 eV; (−1/−2) at 1.95 eV. That puts (−1/−2) 4.90 eV below HSE06's conduction-band bottom. That study's energy at a charge of −1 isn't plain r²SCAN's, whose self-interaction tends to spread a carrier. The trapped hole's energy is taken from its orbital, as calculated in the same structure without that carrier. Not all of that study's levels are settled.", "At a charge of −2, its 7 nearest O (at first 2.32 to 2.60 Å away) move by 0.1 to 0.3 Å outwards. At a charge of −1, with one unpaired electron and 84% of the atoms' spin on one O, its 7 nearest O (at first 2.32 to 2.60 Å away) move about 0.15 Å outwards. At a charge of +2, one O atom nearby moves 2.1 Å, into the empty site, and then has 2 O at 1.44 to 1.55 Å. At a charge of +4, one O atom nearby moves 2.2 Å, into the empty site, and then has 2 O at 1.41 to 1.57 Å, and 5 atoms have between them formed 3 O–O bonds of 1.41 to 1.57 Å.", "At a charge of +2, DD-RSH-CAM leaves a force of 2.0 eV/Å, net of any in the perfect cell, on an atom, so that state might gain up to some tenths of an eV by relaxing. With self-interaction taken out, the study in r²SCAN traps a hole 1.95 eV from the valence-band top, at a charge of −1. Methods can differ by half an eV or more on such a carrier, even on one structure.", "These further numbers aren't settled. By DD-RSH-CAM's own states, at +4, +2, −1 and −2, (+2/−1) lies 2.05 eV above the valence-band top."], "on_the_method": {"known_error": "This sort of defect wasn't checked systematically, but donors' levels deeper than 0.1 eV were 0.4 eV from measured ones on average, and anion vacancies' 0.2 eV."}}, "run_times": {"this_property": ["Our DFT code, r²SCAN DFPT permittivity and Born charges with their ground state (60 atoms, 12 k-points, further k-points of its own for the field's response): 79 s on 16 vCPUs (Intel Xeon).", "Our DFT code, RPA@r²SCAN dielectric matrix at one q-point with its ground state (60 atoms, 2 k-points, 3,120 empty bands, 100 eV screening cutoff): 10 min on 16 vCPUs (Intel Xeon).", "Our DFT code, DD-RSH-CAM single point (60 atoms, 8 k-points): 2.0 min on 32 vCPUs (AMD EPYC).", "Our DFT code, DD-RSH-CAM's screened stand-in single point with band energies (60 atoms, 8 k-points, bands at 2 k-points): 3.4 min on 32 vCPUs (AMD EPYC).", "Our DFT code, HSE06 single point with band energies (60 atoms, 8 k-points, bands at 2 k-points): 2.5 min on 32 vCPUs (AMD EPYC).", "Our DFT code, r²SCAN single point with band energies (60 atoms, 30 k-points, bands at 4 k-points): 24 s on 16 vCPUs (Intel Xeon).", "Our DFT code, r²SCAN DFPT Γ-point phonons, permittivity and Born charges with their ground state (60 atoms, 12 k-points, further k-points of its own for the field's response): 6.5 min on 16 vCPUs (Intel Xeon).", "pydefect, finite-size charge corrections, 61 runs: 2 to 6 s each on 4 vCPUs, summing to 2.8 min.", "Its runs, timed or not, include those on the perfect crystal, and the semilocal search for the defect's structures."]}}